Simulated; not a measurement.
{"molecule": "ICl", "what": "The cross section and rate for the ionisation of iodine monochloride by electrons, with its polarisability, in the gas", "formula": "ClI", "about": "Each species is calculated as one molecule in vacuum, in its lowest form found. Molecules are chosen to fill series, and some have never been made.", "series": ["The ions of diatomic halogens, in the gas", "The ions of MCl, in the gas", "The ions of IX, in the gas", "The ions of IClₙ, in the gas"], "method": {"structure": "The lowest form found of the neutral, a singlet, from starts that the learned potential OrbMol-v2 proposed. It was relaxed in ωB97X-D3(BJ), in PySCF.", "cross_section": "The binary-encounter-Bethe (BEB) model of Kim and Rudd (Phys. Rev. A 50, 3954), a formula with no fitted constant, on the binding and kinetic energies of Hartree–Fock orbitals from PySCF 2.15.1. Those are in def2-TZVP. The level with the largest share (92%) of the orbital that ωB97X-D3(BJ)'s ion lacks is moved to ωB97M-V's vertical ionisation energy, as is any that lies above that, and the others keep Hartree–Fock's energies, which are often too deep. The rates depend strongly on those levels, so they're rougher than the peak. It's the total over all the ions that a collision gives, but leaves out excitation followed by autoionisation. Orbitals of like energies are listed together. Atoms beyond Ne have that basis uncontracted, and SBKJC core potentials, after Huo and Kim (Chem. Phys. Lett. 319, 576). Ionisation from those cores is left out.", "on_G₀W₀'s_levels": "The same sum, on ωB97X-D3(BJ)'s orbitals in that basis, with their binding energies from PySCF's G₀W₀ (density-fitted, by analytic continuation), and with no level moved. Each estimates a band of the photoelectron spectrum, without spin–orbit coupling, though beyond about 20 eV a real band often breaks up into satellites. Levels that DFT puts deeper than 40 eV only keep DFT's energies, and are marked so. A level's make-up is Löwdin's, in the free atoms' orbitals.", "dipole_and_polarisability": "ωB97M-V without its VV10 term, in PySCF, with all electrons in x2c-TZVPPall and diffuse functions. The polarisability is the electronic part alone, from the dipole in small static fields."}, "checks_against_measurements": ["On 13 measured peak cross sections of main-group molecules (etchants, CO2 and halides of Si, Ga, Ge and Sn), BEB on Hartree–Fock's levels is off by a mean of 1.54 Å² (20.6%), and it misses the limits that were set beforehand (20% in values, 50% in their differences, and 85% of those with the right sign). Its mean signed error is -9.8%, and its largest is 3.71 Å². Its differences between related molecules are 38% off, and 10 of the 11 that are clearly not zero have the right sign. On those 13, BEB on G₀W₀'s levels is off by 22.7%, and misses the limits too. On 7 more (alcohols, oxides of nitrogen and C2H2), which are too few to judge, the two are off by 12.5% and 20.6%, or 16.1% and 19.5% with a rough value for SiMe4.", "The rates, and the cross sections away from the peak, aren't checked.", "On 240 measured photoelectron bands up to 20 eV, of 50 small closed-shell molecules with no metal (matched in order), G₀W₀ is off by a mean of 0.24 eV (1.6%) and at most 1.0 eV, which passes the limit of 3% that was set beforehand. On 58 measured first bands of closed shells, many with heavy atoms, G₀W₀ is off by a mean of 0.15 eV (1.3%) and at most 0.5 eV, which passes the limit of 3% that was set beforehand. Radicals' aren't checked.", "On 16 measured polarisabilities (of hydrides, halides, three metallocenes and OsO4), ωB97M-V is off by a mean of 0.31 Å³ (3.6%), which passes the limit of 6% that was set beforehand, as do its trends. It had no case like this one, so this counts as unchecked."], "vertical_ionisation_energy_eV": {"ωB97M-V": 9.99, "PBE0-D3(BJ)": 9.93, "r²SCAN-D4": 9.85, "B2GP-PLYP-D3(BJ)": 9.94, "CCSD(T)": 9.97}, "Hartree–Fock_orbitals_[binding_eV,kinetic_eV,electrons]": [[10.5, 16.8, 4, "moved to the ionisation energy"], [13.9, 20.2, 4], [14.6, 19.7, 2], [24.2, 12.7, 2], [30.5, 13.1, 2]], "BEB_cross_section_Å²": {"10 eV": 0.00433, "12 eV": 0.757, "15 eV": 1.96, "20 eV": 4.16, "30 eV": 6.66, "50 eV": 8.3, "70 eV": 8.34, "100 eV": 7.75, "200 eV": 5.75, "500 eV": 3.19, "1000 eV": 1.89}, "its_peak": {"eV": 60, "Å²": 8.41}, "BEB_rate_coefficient_for_Maxwellian_electrons_m³_per_s": {"kT = 2 eV": {"value": 3.5e-16, "with_the_methods'_highest_and_lowest_ionisation_energies": [3.5e-16, 3.8e-16]}, "kT = 3 eV": {"value": 2.6e-15, "with_the_methods'_highest_and_lowest_ionisation_energies": [2.6e-15, 2.8e-15]}, "kT = 5 eV": {"value": 1.5e-14, "with_the_methods'_highest_and_lowest_ionisation_energies": [1.5e-14, 1.6e-14]}, "kT = 10 eV": {"value": 7e-14, "with_the_methods'_highest_and_lowest_ionisation_energies": [7e-14, 7.1e-14]}}, "on_G₀W₀'s_levels": {"G₀W₀_levels_[binding_eV,kinetic_eV,electrons,make-up]": [[10.2, 17.7, 4, "74% I 5p, 26% Cl 3p"], [13.1, 19.6, 4, "74% Cl 3p, 26% I 5p"], [14.3, 19.9, 2, "56% Cl 3p, 34% I 5p"], [21.7, 13.3, 2, "73% I 5s"], [26.3, 12.9, 2, "74% Cl 3s"]], "BEB_cross_section_Å²": {"12 eV": 0.605, "15 eV": 1.95, "20 eV": 4.21, "30 eV": 6.9, "50 eV": 8.64, "70 eV": 8.68, "100 eV": 8.06, "200 eV": 5.97, "500 eV": 3.31, "1000 eV": 1.96}, "its_peak": {"eV": 60, "Å²": 8.75}, "BEB_rate_coefficient_for_Maxwellian_electrons_m³_per_s": {"kT = 2 eV": 3.1e-16, "kT = 3 eV": 2.5e-15, "kT = 5 eV": 1.5e-14, "kT = 10 eV": 7.1e-14}, "agreement": "Its first level, at 10.24 eV, is within 1% of ωB97M-V's vertical ionisation energy without its spin–orbit shift. Its peak is 4% above that on Hartree–Fock's levels, and its rate at kT = 3 eV is 5% below theirs."}, "in_ωB97M-V": {"dipole_moment_D": 1.13, "mean_polarisability_Å³": 7.3}, "atoms_in_ωB97X-D3(BJ)_Å": "I 0.000 0.000 0.000; Cl -0.200 0.528 2.233", "run_times": ["ωB97X-D3(BJ) relaxations of a neutral species, with its vibrations, and its single points in four functionals and with spin–orbit coupling, and its ions at that structure, its Hartree–Fock orbitals and its dipole in small fields, in PySCF (2 atoms): 65 s on 4 vCPUs (Intel Xeon).", "ωB97X-D3(BJ) single points of a neutral and its cation, with the neutral's Hartree–Fock orbitals and G0W0 levels, in PySCF (2 atoms): 17 s on 4 vCPUs (AMD EPYC)."]}